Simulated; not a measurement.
{"material": "amorphous Ti₀.₈Ta₀.₂O₂.₁ on GaN", "family": "amorphous insulators on GaN and silicon carbide", "design": {"channel": "GaN", "host": "Ti", "guest": "Ta", "share": 0.2, "nitrogen": 0}, "what": "one cell of amorphous Ti₀.₈Ta₀.₂O₂.₁", "formula": "Ta6Ti24O63", "method": "Quenched from the melt with the learned potential PET-MAD, which also gave the vibrations, and relaxed with its cell in r²SCAN (our DFT code). The gap with vibrations is from one snapshot, so its difference from the gap at rest is noisy. A gap is at Γ. It passes over one filled level for every 20 anions, and up to as many empty ones that are spread over fewer than ten atoms. The number of empty levels that are passed over is 1 in r²SCAN, 1 in HSE06, and in dielectric-dependent PBE0 1 at rest and 3 in the snapshot. So those four gaps may not all end on the same level. With 1 empty level passed over in each, and the same filled ones, the gaps would be 3.52, 4.71, 5.31 and 5.04 eV. Our DFT code is version 0.2.0, and VASP is version 6.6.1, in our patched build r10. PET-MAD gives forces in two ways, as the gradient of its energy and by a quicker direct prediction, which needn't agree with it. This cell was quenched with the gradient, and the glasses in the method's own check against measurements with the direct forces. The optical permittivity is from r²SCAN in VASP.", "check_against_measurements": {"summary": "Barriers for holes were compared with 18 photoemission values from three groups, mostly of simple oxides on GaN. A change of insulator within one group's values was 0.63 eV off, against 1.03 eV for predicting no change, but among the metal oxides alone it was hardly better than predicting no change. Barriers for electrons failed the same check (1.6 eV off, no better than no change), and oxynitrides, the interface's own dipole and the other properties are unchecked.", "properties": {"barrier for holes": {"bar": "missed, with an error in a change of 0.63 eV, where 0.5 was allowed and predicting no change gives 1.03", "least_change_taken_as_resolved": "0.65 eV"}}, "failed": {"barrier for electrons": "an error in a change of 1.63 eV, against a bar of 0.50 and 1.60 for predicting no change"}}, "known_limit": "Against 12 measured cases on GaN and SiC, ten of this method's conduction edges were within about 0.8 eV, as often high as low. MgO's was about 3 eV too low, and that of an oxide of Al and Ti 1.5 eV too high. So a change in the barrier for electrons between insulators was no better than predicting none.", "caveats": ["By our own rule, a cell is partly crystallised if its cations' strongest Bragg peak is over half a perfect crystal's. Glassy ones have 0.15 to 0.4 of it, and some lie between.", "The hybrid's gaps of these glasses can miss those of real films by about 2 eV either way. Silica's is 9.9 eV against a measured 8.9 (Afanas'ev and Stesmans, 2000), and MgO's barriers on GaN are 2.3 eV for holes and 0.1 for electrons, against a measured 1.2 and 2.8 (Supardan and colleagues, 2019)."], "quench_ps": 13.8, "partly_crystallised": false, "density_g_cm3": 3.97, "optical_permittivity_zz": 4.308, "gap_ev": {"r2scan": 3.525, "hse06": 4.713, "dielectric_dependent_pbe0": 5.305, "dielectric_dependent_pbe0_with_vibrations": 5.18}, "cations": {"Ta": {"anions_around": 5.667, "median_bond_angstrom": 1.963}, "Ti": {"anions_around": 5.125, "median_bond_angstrom": 1.889}}, "largest_force_left_ev_angstrom": 0.051, "structure_from_learned_potential": {"lattice_angstrom": [[11.119, 0.0, 0.0], [0.0, 11.119, 0.0], [0.0, 0.0, 11.119]], "sites_fractional": [["O", 0.6542, 0.1017, 0.961], ["O", 0.0123, 0.5064, 0.9994], ["O", 0.3774, 0.9936, 0.7666], ["Ti", 0.4029, 0.838, 0.1053], ["Ti", 0.5938, 0.5526, 0.6025], ["Ti", 0.1345, 0.7986, 0.2568], ["O", 0.295, 0.1531, 0.5937], ["O", 0.6744, 0.857, 0.7935], ["Ti", 0.3937, 0.8184, 0.8244], ["O", 0.8984, 0.2266, 0.2678], ["O", 0.0663, 0.0843, 0.5987], ["Ti", 0.036, 0.314, 0.2988], ["Ti", 0.7406, 0.0033, 0.8626], ["Ti", 0.6264, 0.2237, 0.0717], ["O", 0.2938, 0.474, 0.3459], ["O", 0.9738, 0.243, 0.9782], ["O", 0.2406, 0.7089, 0.3579], ["Ti", 0.6156, 0.807, 0.6374], ["O", 0.5058, 0.5429, 0.4533], ["O", 0.6952, 0.7621, 0.2837], ["Ta", 0.2972, 0.074, 0.9059], ["O", 0.0737, 0.043, 0.122], ["O", 0.627, 0.3515, 0.8434], ["O", 0.3705, 0.1171, 0.2864], ["O", 0.6804, 0.9345, 0.5651], ["O", 0.7256, 0.3529, 0.0837], ["O", 0.3844, 0.2174, 0.8553], ["Ta", 0.5081, 0.1596, 0.3599], ["O", 0.4608, 0.3041, 0.4249], ["O", 0.3149, 0.6134, 0.5742], ["O", 0.8869, 0.9922, 0.9311], ["O", 0.9738, 0.7703, 0.1726], ["O", 0.7354, 0.8055, 0.0155], ["O", 0.0059, 0.469, 0.2512], ["O", 0.8059, 0.9759, 0.2053], ["Ti", 0.3748, 0.4386, 0.479], ["Ti", 0.6643, 0.095, 0.5918], ["Ta", 0.2919, 0.5268, 0.7295], ["O", 0.5472, 0.1866, 0.6694], ["O", 0.1355, 0.0711, 0.8718], ["O", 0.4608, 0.7835, 0.4133], ["Ti", 0.4957, 0.3077, 0.7625], ["O", 0.6302, 0.1598, 0.2303], ["Ti", 0.3243, 0.7591, 0.4905], ["Ti", 0.6916, 0.5105, 0.1234], ["O", 0.1428, 0.5008, 0.7915], ["O", 0.5782, 0.6525, 0.7363], ["O", 0.2559, 0.9087, 0.5347], ["O", 0.4521, 0.8347, 0.646], ["O", 0.1612, 0.2565, 0.2152], ["O", 0.7771, 0.6021, 0.8514], ["Ti", 0.0102, 0.086, 0.9822], ["Ta", 0.0485, 0.3748, 0.892], ["O", 0.8947, 0.0356, 0.424], ["O", 0.4956, 0.0476, 0.4913], ["O", 0.4305, 0.6906, 0.2042], ["O", 0.6542, 0.6906, 0.5189], ["O", 0.8249, 0.6098, 0.1395], ["O", 0.6058, 0.5829, 0.0078], ["O", 0.6126, 0.535, 0.259], ["O", 0.3073, 0.1142, 0.0652], ["Ta", 0.143, 0.2363, 0.5966], ["O", 0.3134, 0.9019, 0.9537], ["O", 0.1412, 0.0752, 0.3606], ["Ti", 0.0498, 0.9937, 0.4587], ["O", 0.157, 0.6492, 0.1616], ["O", 0.2507, 0.8954, 0.1962], ["O", 0.0942, 0.2795, 0.7462], ["O", 0.4668, 0.4396, 0.6505], ["O", 0.4922, 0.7744, 0.9435], ["O", 0.3287, 0.4861, 0.098], ["Ti", 0.2119, 0.0982, 0.2085], ["O", 0.1952, 0.3219, 0.9684], ["Ti", 0.3485, 0.3637, 0.9969], ["O", 0.2548, 0.3925, 0.5987], ["Ti", 0.9944, 0.5839, 0.138], ["O", 0.6929, 0.1633, 0.444], ["O", 0.7616, 0.0901, 0.7267], ["O", 0.8972, 0.3855, 0.8046], ["O", 0.0642, 0.3052, 0.4612], ["Ti", 0.3686, 0.0095, 0.5977], ["Ti", 0.8023, 0.1075, 0.3156], ["Ti", 0.6548, 0.7003, 0.9026], ["Ti", 0.7561, 0.4504, 0.7943], ["O", 0.4827, 0.2898, 0.0682], ["Ta", 0.8047, 0.8128, 0.167], ["O", 0.3839, 0.4463, 0.8542], ["O", 0.3031, 0.6881, 0.7953], ["O", 0.721, 0.4607, 0.6331], ["O", 0.5047, 0.9318, 0.1492], ["Ti", 0.3017, 0.5863, 0.2239], ["O", 0.0525, 0.8429, 0.3913], ["Ti", 0.5699, 0.6734, 0.3479]]}, "structure_after_r2scan": {"lattice_angstrom": [[11.707, 0.112, 0.386], [0.112, 10.611, -0.201], [0.386, -0.201, 10.935]], "sites_fractional": [["O", 0.6533, 0.0819, 0.9714], ["O", 0.0348, 0.4956, 0.0082], ["O", 0.3242, 0.9794, 0.7617], ["Ti", 0.3794, 0.8739, 0.1061], ["Ti", 0.607, 0.5273, 0.6366], ["Ti", 0.1253, 0.8087, 0.2672], ["O", 0.3074, 0.1465, 0.5929], ["O", 0.7074, 0.84, 0.8012], ["Ti", 0.3922, 0.831, 0.8268], ["O", 0.8651, 0.2636, 0.2857], ["O", 0.0906, 0.0892, 0.5485], ["Ti", 0.0173, 0.3178, 0.2989], ["Ti", 0.7531, 0.9959, 0.8654], ["Ti", 0.6216, 0.2324, 0.0532], ["O", 0.3575, 0.5262, 0.3537], ["O", 0.9699, 0.2376, 0.958], ["O", 0.2299, 0.7191, 0.3589], ["Ti", 0.6374, 0.8016, 0.6592], ["O", 0.5606, 0.5037, 0.4729], ["O", 0.7297, 0.7633, 0.3079], ["Ta", 0.2524, 0.0836, 0.9031], ["O", 0.1194, 0.0516, 0.0455], ["O", 0.6164, 0.2991, 0.8573], ["O", 0.3033, 0.1389, 0.3049], ["O", 0.6809, 0.9263, 0.5571], ["O", 0.7294, 0.3631, 0.0356], ["O", 0.3929, 0.1819, 0.86], ["Ta", 0.4669, 0.1265, 0.3084], ["O", 0.4494, 0.29, 0.3929], ["O", 0.3611, 0.6103, 0.585], ["O", 0.8867, 0.971, 0.934], ["O", 0.9749, 0.7858, 0.1777], ["O", 0.7217, 0.818, 0.036], ["O", 0.9872, 0.4855, 0.2684], ["O", 0.806, 0.9946, 0.2253], ["Ti", 0.4132, 0.4333, 0.4755], ["Ti", 0.703, 0.09, 0.5831], ["Ta", 0.3142, 0.5145, 0.7395], ["O", 0.5435, 0.1311, 0.662], ["O", 0.116, 0.0613, 0.8167], ["O", 0.4963, 0.7345, 0.3908], ["Ti", 0.4984, 0.267, 0.7658], ["O", 0.6221, 0.1737, 0.22], ["Ti", 0.3504, 0.7241, 0.4627], ["Ti", 0.7074, 0.5279, 0.1049], ["O", 0.165, 0.4972, 0.7957], ["O", 0.5771, 0.6514, 0.7613], ["O", 0.3239, 0.8784, 0.5307], ["O", 0.4915, 0.8646, 0.6836], ["O", 0.128, 0.2815, 0.1833], ["O", 0.7378, 0.5702, 0.9049], ["Ti", 0.0079, 0.0755, 0.9421], ["Ta", 0.0552, 0.3728, 0.8772], ["O", 0.8468, 0.0742, 0.4653], ["O", 0.4834, 0.0301, 0.4388], ["O", 0.3803, 0.7126, 0.1551], ["O", 0.6831, 0.6673, 0.5474], ["O", 0.8378, 0.622, 0.1211], ["O", 0.5828, 0.6196, 0.0618], ["O", 0.6641, 0.5218, 0.2633], ["O", 0.3044, 0.1529, 0.0668], ["Ta", 0.1686, 0.2464, 0.5697], ["O", 0.3009, 0.9158, 0.9661], ["O", 0.0511, 0.1031, 0.3021], ["Ti", 0.9995, 0.027, 0.4386], ["O", 0.1463, 0.6511, 0.1716], ["O", 0.2285, 0.9192, 0.2019], ["O", 0.0859, 0.2912, 0.7094], ["O", 0.4776, 0.4137, 0.662], ["O", 0.4922, 0.8185, 0.9526], ["O", 0.2956, 0.4543, 0.111], ["Ti", 0.19, 0.1198, 0.1964], ["O", 0.1947, 0.2747, 0.921], ["Ti", 0.3364, 0.3245, 0.008], ["O", 0.2776, 0.3937, 0.5886], ["Ti", 0.9959, 0.5901, 0.1448], ["O", 0.6681, 0.1906, 0.4552], ["O", 0.7733, 0.094, 0.7337], ["O", 0.9066, 0.4063, 0.8176], ["O", 0.0923, 0.322, 0.4415], ["Ti", 0.4006, 0.011, 0.5981], ["Ti", 0.7652, 0.1468, 0.3222], ["Ti", 0.6311, 0.7145, 0.9365], ["Ti", 0.7552, 0.412, 0.8443], ["O", 0.4808, 0.294, 0.0723], ["Ta", 0.8114, 0.8247, 0.1746], ["O", 0.3792, 0.4198, 0.8651], ["O", 0.3241, 0.6824, 0.8119], ["O", 0.7186, 0.4306, 0.6815], ["O", 0.4632, 0.9843, 0.1836], ["Ti", 0.2924, 0.5911, 0.2173], ["O", 0.0356, 0.863, 0.4011], ["Ti", 0.6285, 0.646, 0.3838]]}, "run_times": ["r²SCAN and HSE06 on the channel's crystal in our DFT code (4 atoms): 11 s on 16 vCPUs (Intel Xeon).", "melt and quench of the insulator on the channel with PET-MAD, 10 runs (270 atoms): 839 to 1,873 s each on 16 vCPUs (AMD EPYC, Intel Xeon).", "r²SCAN relaxation of the stack in our DFT code, 10 runs (360 atoms): 321 to 959 s each on 16 vCPUs (AMD EPYC, Intel Xeon).", "melt, quench and vibrations of the glass with PET-MAD, on its energy's gradient, 6 runs (93 atoms): 1,934 to 2,154 s each on 4 vCPUs (Intel Xeon).", "r²SCAN relaxation of the glass in our DFT code, 6 runs (93 atoms): 143 to 444 s each on 16 vCPUs (AMD EPYC, Intel Xeon).", "levels of the glass in our DFT code, once with HSE06 and twice with dielectric-dependent PBE0, 6 runs (93 atoms): 207 to 388 s each on 16 vCPUs (AMD EPYC, Intel Xeon)."]}